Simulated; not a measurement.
{"formula": "SrSn4", "space_group": "Cmcm", "property": "plasma frequency and Fermi velocity", "method": {"name": "r²SCAN", "program": "The DFT code and BoltzTraP2 26.3.1", "known_error": "In our tests on 28 metals, its plasma frequencies missed the measured ones by 13% in the median and were mostly too high, most of all in the magnets Fe and FeSn, at 1.7 and 2.6 times the measured."}, "notes": ["BoltzTraP2 interpolated the bands from 6090 irreducible k-points. The sums over the Fermi surface are at 300 K, without spin–orbit coupling. The plasma frequency is Drude's, unscreened. All electrons are taken to have one mean free path λ, which isn't calculated. Correlations that make electrons heavier are left out.", "The remaining notes are on the crystal's structure and ground state.", "r²SCAN puts grey tin, the reference for Sn, about 0.1 eV per atom too far below white tin, the metal (against the real difference in Mehl et al., arXiv:2010.07168). So a metal's formation energy can be about 0.1 eV too high for each Sn atom, as our fit to measured intermetallics also finds, with a wide scatter. That changes its energy above the hull only where elemental Sn is a competing phase."], "values": {"plasma_frequency_eV": 5.44, "rms_fermi_velocity_1e5_m_per_s": 8.21, "resistivity_times_mean_free_path_1e-16_ohm_m2": 14.8, "lowest_plasma_frequency_eV": 4.85, "highest_plasma_frequency_eV": 6.2, "resistivity_times_mean_free_path_along_best_axis_1e-16_ohm_m2": 12.0, "resistivity_times_mean_free_path_along_worst_axis_1e-16_ohm_m2": 17.2}, "structure": {"cell": {"a": 4.616, "b": 17.553, "c": 7.158}, "sites": [["Sr", "4c", 0, 0.3877, 0.25], ["Sn", "4a", 0, 0, 0], ["Sn", "4c", 0, 0.5893, 0.25], ["Sn", "8f", 0, 0.1957, 0.0472]], "relaxed_in": "r²SCAN", "starting_structure": "a measured one from the Crystallography Open Database"}, "ground_state": {"method": "r²SCAN", "program": "dft", "energy_above_hull_meV_per_atom": 69, "magnetic_order": "none"}, "notes_on_the_results": {"notes": ["The plasma frequency is 6.20 eV along a, 5.18 along b and 4.85 along c, with a root mean square of 5.44.", "The resistivity times λ is 12.0 × 10⁻¹⁶ Ω m² along a, 16.1 along b and 17.2 along c, with a harmonic mean of 14.8."]}, "run_times": {"this_property": ["r²SCAN single point with band energies, 13 runs (10 atoms, 162 k-points): from 8 s (bands at 70 k-points) to 88 s (bands at 2,030 k-points) on 16 vCPUs (AMD EPYC), summing to 8.1 min.", "BoltzTraP2, band interpolation and Boltzmann transport, 5 runs (10 atoms): from 6 s (6 bands, 70 irreducible k-points) to 39 s (7 bands, 2,240 irreducible k-points) on 4 vCPUs (AMD EPYC), summing to 79 s.", "BoltzTraP2, band interpolation and Boltzmann transport (10 atoms, 7 bands, 6,090 irreducible k-points): 2.8 min on 32 vCPUs (AMD EPYC).", "Together these used 3.7 vCPU-hours."]}}